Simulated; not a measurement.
{"formula": "InSb3", "space_group": "P4/nmm", "property": "Bader charges", "method": {"name": "r²SCAN+rVV10, with Bader's analysis of the density", "program": "our DFT code", "known_error": "In our tests on over 100 crystals, our DFT code's and VASP's mean charges of an element differed by 0.01 e in the median, and by about 0.3 e at most, in perchlorates, where our DFT code's match a calculation with all the electrons."}, "notes": ["A Bader charge is not an oxidation state: in a salt it's usually smaller, and in an alloy it also counts how the atoms share the space.", "Our own script averages the atoms' charges, and gives any maximum of the density on a bond between two like atoms of a non-metal or metalloid to those atoms.", "Electrons between the atoms, as in an electride, count as an atom's unless the density has a maximum there.", "The values leave out spin–orbit coupling."], "values": {"mean_charges_e": {"In": 0.48, "Sb": -0.16}, "mean_basin_volumes_Å3": {"In": 24.3, "Sb": 31.1}}, "structure": {"origin_choice": 2, "cell": {"a": 6.008, "c": 6.507}, "sites": [["In", "2c", 0.25, 0.25, 0.212], ["Sb", "2c", 0.25, 0.25, 0.7622], ["Sb", "4f", 0.75, 0.25, 0.2829]], "relaxed_in": "r²SCAN+rVV10", "starting_structure": "a calculated one from the Alexandria database"}, "ground_state": {"method": "r²SCAN+rVV10", "program": "our DFT code", "energy_above_hull_meV_per_atom": 71, "magnetic_order": "none"}, "run_times": {"this_property": ["Our DFT code, r²SCAN+rVV10 single point with Bader charges (8 atoms, 360 k-points): 23 s on 4 vCPUs (AMD EPYC)."]}}